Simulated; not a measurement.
{"formula": "Sr10CoFe4Mo5O30", "space_group": "P1", "property": "magnetic ground state among collinear orders", "method": {"name": "r²SCAN+U (U = 2.3 eV on Co, 2.5 eV on Fe and 2.7 eV on Mo)", "program": "dft", "known_error": "On oxides and halides with a U in our tests, it told rightly whether a magnet has a net moment or is an antiferromagnet in 158 of 184, missed measured ordered moments by 0.3 μB on average, and gave an order to 10 of 11 that really have none. Its competing phases and elements may have used any of our builds. Put on one zero, their energies agreed within 0.13 meV per atom in nine of ten, but about one magnetic run in fifty ended in another state."}, "notes": ["The moments are spins alone, and a site's is that within a sphere whose radius is about 0.4 of its atom's shortest bond.", "A label such as Fe4 counts that element's sites, in the structure's order.", "The crystal's structure is within 0.1 Å of space group P-1.", "In our tests on oxides, the gap in r²SCAN with a U missed measured ones by 0.5 eV on average, and was about as often too wide as too narrow.", "With a U, an order of the d orbitals can distort a crystal far more than it really does."], "caution": "Some of these results are doubtful; see the notes after them.", "structure": {"cell": {"a": 7.979, "b": 9.661, "c": 9.689, "alpha": 80.16, "beta": 66.11, "gamma": 65.98}, "sites": [["Sr", "1a", 0, 0, 0], ["Sr", "1a", 0.0934, 0.6023, 0.2015], ["Sr", "1a", 0.1986, 0.1994, 0.397], ["Sr", "1a", 0.2961, 0.7987, 0.6029], ["Sr", "1a", 0.3965, 0.4008, 0.7959], ["Sr", "1a", 0.4912, 0.0024, 0.0014], ["Sr", "1a", 0.5978, 0.6002, 0.1965], ["Sr", "1a", 0.6947, 0.1991, 0.3998], ["Sr", "1a", 0.7964, 0.7992, 0.599], ["Sr", "1a", 0.8918, 0.4023, 0.7999], ["Co", "1a", 0.4455, 0.7008, 0.8991], ["Fe", "1a", 0.0454, 0.3005, 0.0994], ["Fe", "1a", 0.2462, 0.4996, 0.4993], ["Fe", "1a", 0.6448, 0.901, 0.3004], ["Fe", "1a", 0.8461, 0.0996, 0.6992], ["Mo", "1a", 0.1473, 0.8993, 0.2998], ["Mo", "1a", 0.345, 0.1003, 0.6998], ["Mo", "1a", 0.5452, 0.3016, 0.0983], ["Mo", "1a", 0.7463, 0.4999, 0.4988], ["Mo", "1a", 0.9445, 0.701, 0.9002], ["O", "1a", 0.0127, 0.9705, 0.5026], ["O", "1a", 0.0372, 0.4923, 0.9698], ["O", "1a", 0.0547, 0.1082, 0.2257], ["O", "1a", 0.0854, 0.6268, 0.6925], ["O", "1a", 0.1065, 0.079, 0.7114], ["O", "1a", 0.1794, 0.7193, 0.8895], ["O", "1a", 0.2125, 0.1689, 0.9037], ["O", "1a", 0.2373, 0.6965, 0.3676], ["O", "1a", 0.2554, 0.3035, 0.6315], ["O", "1a", 0.2823, 0.8311, 0.0925], ["O", "1a", 0.312, 0.28, 0.1109], ["O", "1a", 0.3789, 0.9242, 0.2868], ["O", "1a", 0.4081, 0.3707, 0.3081], ["O", "1a", 0.4349, 0.8957, 0.7695], ["O", "1a", 0.4545, 0.5056, 0.0306], ["O", "1a", 0.4778, 0.0327, 0.4959], ["O", "1a", 0.5121, 0.4811, 0.5087], ["O", "1a", 0.5849, 0.1187, 0.6896], ["O", "1a", 0.6079, 0.5732, 0.7035], ["O", "1a", 0.6362, 0.0951, 0.1726], ["O", "1a", 0.6543, 0.7097, 0.4276], ["O", "1a", 0.6786, 0.2302, 0.8961], ["O", "1a", 0.7146, 0.6765, 0.9071], ["O", "1a", 0.7777, 0.321, 0.0905], ["O", "1a", 0.8118, 0.7672, 0.1035], ["O", "1a", 0.8368, 0.2972, 0.5697], ["O", "1a", 0.855, 0.9014, 0.8279], ["O", "1a", 0.8794, 0.4348, 0.2943], ["O", "1a", 0.9124, 0.8827, 0.3075], ["O", "1a", 0.9779, 0.5226, 0.4911]], "relaxed_in": "r²SCAN+U (U = 2.3 eV on Co, 2.5 eV on Fe and 2.7 eV on Mo)", "starting_structure": "a calculated one from the Materials Project"}, "values": {"magnetic_order": "ferrimagnetic", "kind_of_order_is_decided_in_this_method": true, "net_moment_μB_per_formula_unit": 13.0, "magnetisation_T": 0.24, "site_moments_μB": {"Co": -2.61, "Fe4": 3.56, "Fe1": 3.55, "Fe3": 3.53, "Fe2": 3.56, "Mo5": -0.04, "Mo1": -0.08, "Mo4": -0.09, "Mo3": -0.07, "Mo2": -0.09, "O23": -0.03, "O6": -0.03, "O26": 0.05, "O3": 0.06, "O16": 0.06, "O13": 0.05, "O1": 0.05, "O28": 0.05, "O20": 0.05, "O9": 0.06, "O22": 0.05, "O7": 0.06, "O21": 0.05, "O8": 0.05, "O27": 0.05, "O2": 0.05, "O25": 0.04, "O4": 0.05, "O12": 0.05, "O17": 0.05, "O24": 0.06, "O5": 0.05, "O30": 0.05, "O29": 0.05, "O18": 0.05, "O11": 0.05}, "list_of_orders": [{"order": "the ground state's order (spins opposed in all of the Co–Fe3 pairs at 5.58 Å, none of the Fe1–Fe2 pairs at 5.59 Å, all of the Co–Fe2 pairs at 5.60 Å and all of the Co–Fe4 pairs at 5.60 Å)", "energy_meV_per_magnetic_atom": -2.0}, {"order": "parallel spins", "energy_meV_per_magnetic_atom": 0}, {"order": "spins opposed in none of the Co–Fe3 pairs at 5.58 Å, none of the Fe1–Fe2 pairs at 5.59 Å, all of the Co–Fe2 pairs at 5.60 Å and 1/3 of the Co–Fe4 pairs at 5.60 Å", "energy_meV_per_magnetic_atom": 0.8}]}, "ground_state": {"method": "r²SCAN+U", "program": "dft", "energy_above_hull_meV_per_atom": 11}, "notes_on_the_results": {"notes": ["By their coarse meshes of k-points, the list's energies can be several meV off.", "The crystal's relaxation began in space group I4/m with 50 atoms in the primitive cell, and didn't keep that symmetry.", "By learned potentials' estimate, a mixture with Sr₂₀CoFe₉Mo₁₀O₆₀ (from the Materials Project, space group P-1), which is not calculated here, lies about 4 meV per atom below the lowest calculated mixture of competing phases. That is too little for an estimate to count, so the energy above the hull may be too low. The estimate rests on a structure that a learned potential relaxed, and DFT didn't.", "The lowest calculated mixture of competing phases rests on the fitted energy of Co, with which that metal's compounds are usually off by 0.1 eV for each of its atoms, and seldom by over 0.3. Alloys and other metal-rich compounds of Co are left out in r²SCAN+U, and one of them might lower the mixture.", "Spins are opposed in all of the Co–Fe3 pairs at 5.58 Å and in none of the Fe2–Fe3 pairs at 5.58 Å.", "This is the lowest state found from 42 collinear starts. The list's distances and energies, per Co or Fe atom, are from rougher runs with fewer k-points, on the structure relaxed from parallel spins. With the two compared states relaxed and with the full k-points, this state lies 2.1 meV per Co or Fe atom below parallel spins. The list leaves out further states, from +0.8 up.", "The electrons with a U may settle in several states, and this is the lowest that a search found in this cell. The orbitals with a U have less symmetry than the starting structure, and the atoms were free to follow. A run that starts from free atoms' orbitals, with high parallel spins, ends instead in another insulating state. That lies 2 meV per atom above the lowest state that a search of the orbitals finds, with both on a starting guess that a learned potential had relaxed and DFT hadn't."]}}